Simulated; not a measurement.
{"formula": "Ca3LaY2Te6", "space_group": "C2/m", "property": "electric field gradients and quadrupole couplings", "method": {"name": "r²SCAN+rVV10", "program": "dft", "known_error": "In our tests on 74 crystals, 83 quadrupole couplings of various elements lay typically 10% from the measured ones, and within 25% four times in five, though small ones can be far off."}, "notes": ["Spin–orbit coupling is left out, which can move the gradients at and beside Te. In our tests it moved some heavy elements' by next to nothing, and Bi's in Bi₂Se₃ by over half."], "caution": "Some of these results are doubtful; see the notes after them.", "structure": {"cell": {"a": 7.651, "b": 13.241, "c": 7.766, "beta": 109.32}, "sites": [["Ca", "2a", 0, 0, 0], ["Ca", "4g", 0, 0.3374, 0], ["La", "2d", 0, 0.5, 0.5], ["Y", "4h", 0, 0.1675, 0.5], ["Te", "4i", 0.2396, 0, 0.7492], ["Te", "8j", 0.2441, 0.1717, 0.2482]], "relaxed_in": "r²SCAN+rVV10", "starting_structure": "a calculated one from the Alexandria database"}, "values": {"sites": null}, "ground_state": {"method": "r²SCAN+rVV10", "program": "dft", "energy_above_hull_meV_per_atom": 37, "magnetic_order": "none"}, "notes_on_the_results": {"notes": ["The gradients are for atoms at rest. Vzz is the tensor's principal value of largest size, in 10²¹ V/m², and η its asymmetry. C_Q is the size of eQVzz/h, for ¹³⁹La, which has spin 7/2 and Q = +206 mb (Stone, IAEA, INDC(NDS)-0833, 2021). A site's number counts its element's sites in the structure's order. None is given as a value, since a gradient at La didn't settle.", "The gradient at La didn't settle, since its Vzz of about +0.27 changes by 0.08 on a coarser mesh of k-points.", "Vzz at other sites: Ca1 −0.82, Ca2 +0.51, Y −0.62, Te1 −4.03, Te2 −4.23.", "At another element's site that isn't called unsure, a coarser mesh of k-points may change the gradient by up to a quarter, or by 0.04 × 10²¹ V/m² where it is small."]}, "run_times": {"this_property": ["r²SCAN+rVV10 single point with electric field gradients, 2 runs (12 atoms): 21 s (256 k-points) and 32 s (525 k-points) on 16 vCPUs (AMD EPYC)."]}}